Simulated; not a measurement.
{"formula": "CaAlF5", "space_group": "P2_1/c", "property": "surface energy and band edges", "of": {"face": "(0 1 1)", "termination": "F, with 2 F at 0.11 Å and Al at 0.53 Å beneath it as cut"}, "method": {"name": "r²SCAN on a slab, with HSE06 for the band edges that are marked so", "program": "dft", "known_error": "In our tests on ten faces, ionisation energies were on average 0.4 eV off in HSE06 and 0.8 in r²SCAN, and up to 1.1 and 1.7 too low (MgO), and seven faces' affinities 0.3 and 0.4 eV off on average, and up to 0.9 and 1.2; the surface energy is untested."}, "notes": ["The band edges are the crystal's own, and leave out the face's states in the gap.", "The cut breaks 9.4 Ca–F (2.31 to 2.52 Å) and 6.3 Al–F (1.75 to 1.87 Å) bonds per nm², for the two new faces together.", "The slab is bare and stoichiometric. A learned potential (PET-OMat) chose its cut and starting positions, from which r²SCAN relaxed it, with its middle held. A reconstruction may have been missed.", "The remaining notes are on the crystal's structure and ground state.", "The gap of a halide in r²SCAN is typically 25 to 35% too narrow, by our tests."], "caution": "Some of these results are doubtful; see the notes after them.", "values": {"surface_energy_J_per_m2": 0.65, "ionisation_energy_eV": 9.08, "electron_affinity_eV": 0.86, "ionisation_energy_hse06_eV": 10.2, "electron_affinity_hse06_eV": 0.56, "gap_at_face_eV": 7.16, "filled_surface_states_above_valence_top_eV": 0.46, "empty_surface_states_below_conduction_bottom_eV": 0.59, "tensile_surface_stress_averaged_over_directions_N_per_m": 1.2, "outer_atoms_move_out_from_slab_middle_A": {"F": -0.33}}, "structure": {"cell": {"a": 5.334, "b": 9.83, "c": 7.305, "beta": 109.8}, "sites": [["Ca", "4e", 0.0297, 0.0199, 0.2552], ["Al", "4e", 0.3952, 0.247, 0.5996], ["F", "4e", 0.1182, 0.1265, 0.5562], ["F", "4e", 0.1518, 0.1184, 0.0089], ["F", "4e", 0.3418, 0.6383, 0.3616], ["F", "4e", 0.3634, 0.212, 0.341], ["F", "4e", 0.3879, 0.6092, 0.8159]], "relaxed_in": "r²SCAN", "starting_structure": "a calculated one from the Materials Project", "slab": {"atoms": 84, "thickness_A": 16.9, "surface_cell": {"a": 5.33, "b": 12.25, "gamma": 101.7}}}, "ground_state": {"method": "r²SCAN", "program": "dft", "energy_above_hull_meV_per_atom": 7, "magnetic_order": "none"}, "notes_on_the_results": {"notes": ["Relaxing forms new Al–F bonds of 1.76 Å in place of severed ones.", "It moves F atoms by up to 2.9 Å, so the values are of a face that has rearranged, and may no longer end as it was cut.", "The lowest of the face's empty states lies only 1.45 eV under the vacuum level, and so may reach well outside the face.", "The gap is wider than any in our tests, so the band edges may be off by more than in those.", "The surface stress isn't converged with thickness: a thinner slab gives 1.5 N/m.", "Another cut of this face gives 0.63 J/m²."]}, "run_times": {"this_property": ["The learned potential PET-OMat, first guess at the structure, which DFT may not use (28 atoms): 12 s on 4 vCPUs (AMD EPYC).", "The learned potential PET-OMat, screening and relaxations of candidate slabs, 6 runs: from 13 s (at most 128 atoms) to 9.2 min (at most 128 atoms, 12 faces) on 16 vCPUs, summing to 26 min.", "r²SCAN relaxation in a fixed cell, 8 runs (cell with vacuum): from 22 s (56 atoms, 6 k-points, 5 steps) to 2.4 min (252 atoms, 2 k-points, 6 steps) on 16 vCPUs (AMD EPYC), summing to 7.0 min.", "r²SCAN single point, 13 runs: from 9 s (56 atoms, 3 k-points, cell with vacuum) to 98 s (252 atoms, 3 k-points, cell with vacuum) on 16 vCPUs (AMD EPYC), summing to 6.8 min.", "r²SCAN single point, 2 runs (28 atoms): 21 s (48 k-points) and 22 s (40 k-points) on 4 vCPUs (AMD EPYC).", "r²SCAN single point with band energies, 4 runs (cell with vacuum): from 67 s (84 atoms, 8 k-points, bands at 22 k-points) to 5.3 min (252 atoms, 3 k-points, bands at 9 k-points) on 16 vCPUs (AMD EPYC), summing to 9.1 min.", "r²SCAN single point with band energies, 2 runs (28 atoms, bands at 1 k-point): 13 s (18 k-points) and 13 s (24 k-points) on 4 vCPUs (AMD EPYC).", "HSE06 single point (28 atoms, 18 k-points): 16 s on 16 vCPUs (AMD EPYC).", "HSE06 single point, 4 runs (cell with vacuum): from 38 s (56 atoms, 3 k-points) to 4.5 min (168 atoms, 2 k-points) on 16 vCPUs (AMD EPYC), summing to 7.2 min.", "Together these used 15 vCPU-hours.", "These runs were for 4 cuts of its faces together."]}}